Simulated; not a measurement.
{"formula": "NdVO4", "space_group": "I4_1/amd", "property": "the optical frequencies, with the atoms that move in each", "method": {"name": "lattice dynamics at Γ, starting from the crystal as relaxed in PBE0", "program": "our DFT code", "run_in": "PBE0", "as_run": ["Our DFT code calculated the vibrations at Γ by perturbation theory in PBE0, for the relaxed crystal."], "in_general": "The harmonic frequencies at the zone centre of the primitive cell are calculated in the ground state's own method and magnetic order, for a metal or an insulator. They leave out the longitudinal shift, anharmonicity and the rest of the zone, so they can't show that a crystal is stable. Against 15 or more crystals' measurements, r²SCAN's and HSE06's highest frequency was typically 2 or 3% off, more if soft. Our DFT code gives the force constants, or VASP the forces on displaced atoms, from which our own scripts take them. The scripts impose the crystal's symmetry and the acoustic sum rule, and find the modes.", "caveats": ["Our PAW files hold the 4f electrons of Nd in the core, as those of a trivalent ion, so its 4f moments and levels are left out unless a method treats that shell by name."]}, "notes": ["Our DFT code calculated the vibrations at Γ by perturbation theory in PBE0, for the relaxed crystal."], "structure": {"origin_choice": 2, "cell": {"a": 7.357, "c": 6.416}, "sites": [["Nd", "4a", 0, 0.75, 0.125], ["V", "4b", 0, 0.25, 0.375], ["O", "16h", 0, 0.0719, 0.2068]], "relaxed_in": "PBE0", "starting_structure": "a measured one from the Crystallography Open Database"}, "values": {"lowest_optical_vibration_at_Γ_in_cm⁻¹": 98, "highest_vibration_at_Γ_without_the_longitudinal_shift_in_cm⁻¹": 924}, "notes_on_the_results": {"notes": ["Optical vibrations at Γ in cm⁻¹, each with the element that has the largest share of its kinetic energy: 98 (100% O), 118 (×2, 63% Nd), 129 (87% Nd), 158 (×2, 57% O), 167 (×2, 38% Nd), 169 (100% O), 224 (46% O), 239 (×2, 70% O), 246 (52% O), 267 (×2, 93% O), 276 (100% O), 316 (×2, 81% O), 349 (100% O), 391 (×2, 88% O), 395 (100% O), 456 (70% O), 464 (100% O), 486 (78% O), 795 (×2, 66% O), 819 (60% O), 824 (65% O), 837 (×2, 68% O), 911 (100% O), 924 (100% O). In a polar crystal these are the transverse frequencies.", "Each element's frequency in cm⁻¹, if one of its atoms moved in every primitive cell, all in step, with the other atoms held, as a root mean square over sites and directions: Nd 145, V 525 and O 500. The root mean square of all the frequencies at Γ, with the three acoustic ones as zero, is 465 cm⁻¹."]}, "run_times": {"this_calculation": ["Our DFT code, PBE0 DFPT Γ-point phonons with their ground state (12 atoms, 45 k-points): 6.1 min on 16 vCPUs (AMD EPYC)."]}}